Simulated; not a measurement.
{"formula": "HfCo5P2", "space_group": "Immm", "property": "plasma frequency and Fermi velocity", "method": {"name": "r²SCAN", "program": "The DFT code and BoltzTraP2 26.3.1", "known_error": "In our tests on 28 metals, its plasma frequencies missed the measured ones by 13% in the median and were mostly too high, most of all in the magnets Fe and FeSn, at 1.7 and 2.6 times the measured."}, "notes": ["BoltzTraP2 interpolated the bands from 486 irreducible k-points. The sums over the Fermi surface are at 300 K, without spin–orbit coupling. The plasma frequency is Drude's, unscreened. All electrons are taken to have one mean free path λ, which isn't calculated. Correlations that make electrons heavier are left out.", "These are the figures of the magnetic order that is given, and can change much with that order.", "The remaining notes are on the crystal's structure and ground state.", "r²SCAN puts the magnetic metals Cr, Fe and Co too low in energy beside many of their compounds, so one that has been made can seem unstable, most of all where that element is among its competing phases."], "caution": "The crystal's structure or ground state is in some doubt; see the notes after the results.", "values": {"plasma_frequency_eV": 2.35, "rms_fermi_velocity_1e5_m_per_s": 2.24, "resistivity_times_mean_free_path_1e-16_ohm_m2": 21.3, "lowest_plasma_frequency_eV": 1.5, "highest_plasma_frequency_eV": 2.98, "resistivity_times_mean_free_path_along_best_axis_1e-16_ohm_m2": 13.0, "resistivity_times_mean_free_path_along_worst_axis_1e-16_ohm_m2": 45.1}, "structure": {"cell": {"a": 3.461, "b": 6.281, "c": 8.559}, "sites": [["Hf", "2a", 0, 0, 0], ["Co", "2d", 0.5, 0, 0.5], ["Co", "8l", 0, 0.1948, 0.3541], ["P", "4j", 0.5, 0, 0.2504]], "relaxed_in": "r²SCAN", "starting_structure": "a calculated one from the Alexandria database"}, "ground_state": {"method": "r²SCAN", "program": "dft", "energy_above_hull_meV_per_atom": 128, "magnetic_order": "antiferromagnetic"}, "notes_on_the_results": {"notes": ["The plasma frequency is 2.98 eV along a, 2.34 along b and 1.50 along c, with a root mean square of 2.35. On their own k-mesh, these sums have 0.49 states per eV and atom at the Fermi level.", "The resistivity times λ is 13.0 × 10⁻¹⁶ Ω m² along a, 24.0 along b and 45.1 along c, with a harmonic mean of 21.3.", "The remaining notes are on the crystal's structure and ground state.", "DFT often gives a metal weak moments that the real one lacks, so this one's may not be real."]}, "run_times": {"this_property": ["r²SCAN single point with band energies, 6 runs (16 atoms, 540 k-points, spin-polarised): from 42 s (bands at 84 k-points) to 62 s (bands at 243 k-points) on 16 vCPUs, summing to 4.8 min.", "BoltzTraP2, band interpolation and Boltzmann transport, 3 runs (16 atoms, 18 bands): from 5 s (84 irreducible k-points) to 6 s (486 irreducible k-points) on 4 vCPUs (AMD EPYC), summing to 16 s.", "Together these used 77 vCPU-minutes."]}}